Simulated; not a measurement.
{"formula": "C20H6F8N6O6", "space_group": "P-1", "property": "relaxed structure and formation energy", "method": {"name": "r²SCAN+rVV10", "program": "dft", "known_error": "On molecular and organic crystals with hydrogen in our tests, none with a Hubbard U, it put 14 formation energies 0.1 eV per atom below their measured enthalpies, and made volumes 5% too small, on average. Its competing phases and elements may have used any of our builds. Put on one zero, their energies agreed within 0.13 meV per atom in nine of ten, but about one magnetic run in fifty ended in another state."}, "notes": ["The hull is built from a list of measured and predicted phases of these elements, in the same method. Most of those were relaxed by a learned potential and then loosely by DFT, which in a few left the potential's cell as it was.", "The cohesive energy is relative to free atoms, and not to free molecules.", "An organic compound can lie far above the hull and still keep, since its bonds change only over high barriers.", "The groups are judged by their atoms' distances, and leave out bonds to metals.", "A label such as C1 counts that element's sites, in the structure's order.", "The formation energy is relative to graphite, H₂ molecules, O₂ molecules, N₂ molecules and F₂ molecules.", "Our list of phases has no other structure of this formula, so none was compared.", "In a crystal of molecules, the gap in r²SCAN+rVV10 was typically 35 to 45% narrower than by G₀W₀ in our tests."], "values": {"formation_energy_eV_per_atom": -0.501, "energy_above_hull_meV_per_atom": 334, "cohesive_energy_eV_per_atom": 5.31, "band_gap_eV": 4.28, "gap_is_direct": true, "least_direct_gap_eV": 4.28, "density_g_per_cm3": 1.98, "volume_Å3_per_atom": 10.56, "magnetic_order": "none", "covalent_groups_of_non_metals_per_formula_unit": {"C20H6F8N6O6": 1}, "dimensions_of_bonding": 0, "is_polar": false, "nearest_neighbours_Å": {"C–H": 1.08, "C–N": 1.32, "C–O": 1.32, "C–F": 1.33}, "neighbours": {"C1, C3, C8 and C9": "1 F at 1.33 Å and 2 C at 1.38 to 1.39 Å", "C2, C5 and C6": "2 N at 1.32 to 1.34 Å and 1 O at 1.32 to 1.35 Å", "C4 and C7": "1 O at 1.38 Å and 2 C at 1.38 to 1.39 Å", "C10": "3 H (1 at 1.08 and 2 at 1.09 Å) and 1 O at 1.44 Å", "H1, H2 and H3": "1 C at 1.08 to 1.09 Å", "O1, O2 and O3": "2 C at 1.32 to 1.44 Å (116 to 118° apart)", "N1, N2 and N3": "2 C at 1.32 to 1.34 Å (113° apart)", "F1, F2, F3 and F4": "1 C at 1.33 Å"}, "lowest_mixture_of_other_formulas": [{"formula": "C", "share_of_atoms": 0.345}, {"formula": "NH4(HF)3F", "space_group": "R3c", "share_of_atoms": 0.224, "formation_energy_eV_per_atom": -1.365, "structure_is_from": "the Materials Project"}, {"formula": "CO2", "space_group": "Pa-3", "share_of_atoms": 0.196, "formation_energy_eV_per_atom": -1.384, "structure_is_from": "the Materials Project"}, {"formula": "CF4", "space_group": "C2/c", "share_of_atoms": 0.124, "formation_energy_eV_per_atom": -2.036, "structure_is_from": "the Materials Project"}, {"formula": "N2", "space_group": "P4_2/mnm", "share_of_atoms": 0.112, "formation_energy_eV_per_atom": -0.047, "structure_is_from": "the Materials Project"}], "energy_above_that_mixture_meV_per_atom": 334}, "measured": ["Measured at 173 K: a = 7.160 Å, b = 8.723 Å, c = 9.277 Å, α = 90.88°, β = 100.91° and γ = 114.13° (Yang et al., Organic letters, 2013; COD 1512296). The relaxed volume is 6.0% smaller. In the measured cell, the relaxed fractional coordinates put every atom but H within 0.15 Å of its measured place, and every H within 0.27 Å. A measured place of H is often rough, above all where it was found with X-rays, which hardly see H and put it too near the atom that it is bonded to.", "Measured: volume 11.23 Å³/atom (173 K, diffraction)."], "structure": {"cell": {"a": 7.022, "b": 8.297, "c": 9.289, "alpha": 89.7, "beta": 103.02, "gamma": 112.37}, "sites": [["C", "2i", 0.0297, 0.1472, 0.2878], ["C", "2i", 0.0217, 0.1994, 0.852], ["C", "2i", 0.0795, 0.2672, 0.4068], ["C", "2i", 0.175, 0.0788, 0.2669], ["C", "2i", 0.2212, 0.4638, 0.9647], ["C", "2i", 0.2366, 0.3953, 0.7388], ["C", "2i", 0.2743, 0.3176, 0.5091], ["C", "2i", 0.3706, 0.1315, 0.3673], ["C", "2i", 0.4195, 0.2496, 0.4884], ["C", "2i", 0.4206, 0.7508, 0.076], ["H", "2i", 0.3344, 0.8145, 1.0008], ["H", "2i", 0.4683, 0.8121, 0.1882], ["H", "2i", 0.4434, 0.2457, 0.9634], ["O", "2i", 0.1278, 0.9621, 0.1465], ["O", "2i", 0.2802, 0.5726, 0.0838], ["O", "2i", 0.3312, 0.4423, 0.6253], ["N", "2i", 0.08, 0.3032, 0.9742], ["N", "2i", 0.0921, 0.2348, 0.7296], ["N", "2i", 0.3055, 0.5185, 0.8493], ["F", "2i", 0.06, 0.6677, 0.5745], ["F", "2i", 0.1619, 0.9092, 0.8043], ["F", "2i", 0.3914, 0.7006, 0.4162], ["F", "2i", 0.5115, 0.0668, 0.3496]], "relaxed_in": "r²SCAN+rVV10", "before_relaxation": {"source": "a measured one from the Crystallography Open Database", "space_group": "P-1", "cell": {"a": 7.16, "b": 8.723, "c": 9.277, "alpha": 90.88, "beta": 100.91, "gamma": 114.13}, "sites": [["C", "2i", 0.0272, 0.141, 0.283], ["C", "2i", 0.0285, 0.2019, 0.8513], ["C", "2i", 0.0798, 0.261, 0.3994], ["C", "2i", 0.1654, 0.0731, 0.2623], ["C", "2i", 0.22, 0.4619, 0.957], ["C", "2i", 0.2377, 0.39, 0.7325], ["C", "2i", 0.2685, 0.3109, 0.4992], ["C", "2i", 0.356, 0.1257, 0.3608], ["C", "2i", 0.4064, 0.2431, 0.4792], ["C", "2i", 0.4119, 0.7446, 0.0636], ["H", "2i", 0.3394, 0.7921, 0.9898], ["H", "2i", 0.4515, 0.8105, 0.1597], ["H", "2i", 0.4619, 0.2513, 0.966], ["O", "2i", 0.1169, 0.9564, 0.142], ["O", "2i", 0.2742, 0.5709, 0.0744], ["O", "2i", 0.3283, 0.4362, 0.615], ["N", "2i", 0.0821, 0.3056, 0.9712], ["N", "2i", 0.0986, 0.2325, 0.7267], ["N", "2i", 0.3057, 0.5131, 0.8403], ["F", "2i", 0.0546, 0.674, 0.5816], ["F", "2i", 0.1612, 0.9151, 0.8082], ["F", "2i", 0.4092, 0.7079, 0.425], ["F", "2i", 0.4904, 0.0605, 0.3419]]}}, "notes_on_the_results": {"notes": ["DFT reaches this structure both by itself and after a learned potential has taken the relaxation's first steps. No distortion of lower symmetry was looked for, except any that an order of spins or orbitals brings, so the crystal may be unstable against one.", "Its volume ends 6% smaller than in the measured structure from which it began. The calculation leaves out thermal and zero-point expansion.", "The strongest bonds, judged by their lengths, form separate C₂₀H₆O₆N₆F₈ groups, and the shortest contact between those is H–F at 2.26 Å. Between atoms other than H it is F–F at 2.85 Å.", "No moments survive from a start with parallel spins.", "The band gap is direct, at the zone-boundary point k = (0.5, −0.5, 0). Here k is in the reciprocal axes of the conventional cell."]}, "run_times": {"relaxation_and_ground_state": ["The learned potential PET-MAD, first guess at the structure, which DFT may not use (46 atoms): 35 s on 4 vCPUs (AMD EPYC).", "r²SCAN+rVV10 single point, 2 runs (46 atoms, spin-polarised): 9 s (24 k-points) and 19 s (18 k-points) on 16 vCPUs.", "r²SCAN+rVV10 relaxation, 5 runs (46 atoms): from 16 s (12 k-points, 8 steps) to 31 s (18 k-points, 12 steps) on 16 vCPUs, summing to 2.0 min.", "r²SCAN+rVV10 single point with band energies, 3 runs (46 atoms, 24 k-points): from 7 s (bands at 15 k-points) to 44 s (bands at 93 k-points) on 16 vCPUs, summing to 66 s.", "Together these used 59 vCPU-minutes."]}}